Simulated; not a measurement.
{"what": "Modifying a surface, as before an etch: added HF, on bare bixbyite In₂O₃(111)", "coverage": "18 HF molecules in the cell, which is 10.1 per nm², or 18 for each (1×1) cell of the unreconstructed face", "series": "The coverage changes, through 1, 3, 6, 9, 12 and 18 in the cell.", "method": "Plane-wave PAW DFT in our DFT code, with a smooth cutoff centred on 570 eV, a Γ-centred 2×2 mesh, a dipole correction, and Gaussian smearing of 0.02 eV, extrapolated to zero. Slabs and gases were relaxed in r²SCAN+rVV10. RPBE, rev-vdW-DF2 and HSE06 are single points on the r²SCAN+rVV10 structures and lattice, and of those only rev-vdW-DF2 has dispersion. The cell keeps the untreated lattice, so a modified layer can be strained. Energies have no zero-point, thermal or spin–orbit terms, and none is a barrier. Each slab's energy had a search for lower electronic states, spin-polarised ones included (a lighter one in HSE06). Each gas is the lowest of a few shapes, in each functional's own lowest spin, which needn't be the measured ground state.", "starting_surface": "In₄₈O₇₂, over 177.7 Å². The slab was cut from the bulk crystal, with 3 trilayers, of which the lowest is held. Its back is bare and relaxed.", "search": "Basin hopping with short anneals, on the learned potentials PET-MAD-XS and PET-MAD-S (1.6), which have no spin, tried 10,863 structures, with the added atoms on the surface, in its bonds and beneath it. From the lowest, 400 more were tried on another learned potential. The lowest structures at a neighbouring coverage (after a further search) and with other added elements were also tried here, first on a learned potential. The surface's own atoms could move, but none was added or lost. A structure didn't count if a molecule had come off (but for a hydride that hydrogen bonds hold), if two like added atoms had bonded, if one lay among the held atoms, or if it stood over 6 Å above the starting top. DFT calculated 20 of them and relaxed 15, with PET-MAD-S choosing the optimiser's steps. The lowest in this cell needn't be the real surface's form, nor one that it can reach.", "known_errors": "This surface's values haven't been checked against measurements. On elemental metals, r²SCAN+rVV10 overbound 14 measured adatoms by a mean 12% of their bonds (0.41 eV), and RPBE erred by 5%. Against nine measured enthalpies of reactions among main-group gases, the bare electronic energies were off by a mean 2% (0.16 eV) in r²SCAN+rVV10, 8% in RPBE, 5% in rev-vdW-DF2 and 2% in HSE06. Against four of tungsten's fluorides, which also lack spin–orbit coupling, r²SCAN+rVV10 overbound by a mean 7% (0.9 eV). Removal energies haven't been checked against measurements, and aren't etch rates. They can jump by several eV between coverages, with how well the hole heals. Of about 1,600 whose remaining atoms another calculation also reached, a fifth were over 10% lower with the rest in its lowest known form. RPBE's removal energies can be far below the others'. In one test each on Si, TiN and HfO₂, relaxing the slabs in RPBE at its own volume raised them by 1, 5 and 19% (up to 0.65 eV), which closed under a fifth of that difference. A second search, twice as hard and from another seed, ended over 0.05 eV a cell above or below the first in 3 of 78 plain overlayers, and in 33 of 76 rebuilt layers. Those 33 differed by a median 3% of the mean reaction energy (0.04 eV), and four by over 10%. On the same structures and one k-point, VASP differed from our DFT code by a mean 0.7% in both 173 reaction energies (0.01 eV) and 100 removal energies (0.03 eV). Lower structures can still have been missed. A rebuilt layer's shift of levels depends on the structure that its search ended in, which all the methods share. In 76 such layers a second search moved it by a mean 22% (0.24 eV) in r²SCAN+rVV10, and by up to 2 eV, with a change of sign. It moved 78 plain overlayers' shifts by a mean 4%, and seven of those by 0.05 to 0.5 eV.", "lowest_structure_in_r²SCAN+rVV10": "Back bonds broken in the cell: 13. Added atoms that lie beneath a neighbour, other than H on N, O or a halogen: 1. Still whole: 1 of the 18 HF. Formed, and still on the surface: 6 H₂O (5 bonded to an atom of the surface).", "reaction_energies_eV (negative is downhill)": [{"reaction": "HF(g) → HF(surface, split or whole)", "mean_from_the_starting_surface": {"r²SCAN+rVV10": -1.42, "RPBE": -0.71, "rev-vdW-DF2": -1.13, "HSE06": -1.11}, "methods_on_its_sign": "they agree", "mean_from_12_to_18_in_the_cell": {"r²SCAN+rVV10": -1.14, "RPBE": -0.38, "rev-vdW-DF2": -0.85, "HSE06": -0.81}}], "taking_off_an_atom": {"about": "The energy to take one atom of the surface into the gas, alone or with ligands from within 5 Å. PET-MAD-S ranked up to 12 unlike atoms that have enough within that reach, mostly with only their own and the nearest others, and DFT relaxed what the easiest of those left behind. That had no further search, so each value is an upper bound on its reaction's energy in this cell. A lone atom was taken from a modified site. Bonds and moves are net changes, since a like atom can drop into the hole. Only these products were tried.", "from_this_surface": [{"leaves_as": "InF₃(g)", "its_unpaired_electrons_in_r²SCAN+rVV10": 0, "energy_eV": {"r²SCAN+rVV10": 4.48, "RPBE": 1.19, "rev-vdW-DF2": 3.23, "HSE06": 3.01}, "methods_on_the_sign": "they agree", "bonds_cut": {"In–O": 4, "In–F": 6}, "net_bonds_gained_by_the_rest": {"In–O": 2, "In–F": -1}, "its_ligands": "It had 3 of its 3 ligands, but by the net change it left 1 of those behind, and took 1 from other atoms.", "atoms_tried": 12, "largest_move_of_the_rest_Å": 3.86}, {"leaves_as": "H₂O(g)", "its_unpaired_electrons_in_r²SCAN+rVV10": 0, "energy_eV": {"r²SCAN+rVV10": 0.98, "RPBE": 0.55, "rev-vdW-DF2": 0.91, "HSE06": 0.78}, "methods_on_the_sign": "they agree", "its_ligands": "It had 2 of its 2 ligands already.", "atoms_tried": 12, "largest_move_of_the_rest_Å": 0.32}]}, "the_modified_layer": {"about": "All in r²SCAN+rVV10, as means over each group. For the surface's own atoms, two numbers are the values before and after the modification. Bonds are judged by distance. A back bond joins two of the starting surface's atoms, other than H and terminal groups, and counts as broken once it's 25% longer or another atom has gone into it. ICOHP (more negative for a stronger covalent bond, and not a bond energy) and the bond order ICOBI come from our DFT code's own, still provisional projection, and compare only between bonds of the same elements. Bader's charges are left out where their basins are in doubt. Löwdin's depend on the projection, and show only trends.", "added_atoms": [{"atoms": "6 F, bonded to 1 In", "height_over_those_Å": 1.9, "Bader_charge_e": -0.77, "Löwdin_charge_e": -0.55, "F–In": {"length_Å": 2.047, "range_Å": [2.01, 2.11], "ICOHP_eV": -4.58, "ICOBI": 0.45}}, {"atoms": "6 F, bonded to 3 In", "height_over_those_Å": 0.36, "Bader_charge_e": -0.78, "Löwdin_charge_e": -0.48, "F–In": {"length_Å": 2.202, "range_Å": [2.08, 2.48], "ICOHP_eV": -2.76, "ICOBI": 0.24}}, {"atoms": "3 F, bonded to 2 In", "height_over_those_Å": 0.83, "Bader_charge_e": -0.79, "Löwdin_charge_e": -0.51, "F–In": {"length_Å": 2.164, "range_Å": [2.07, 2.28], "ICOHP_eV": -3.19, "ICOBI": 0.29}}, {"atoms": "2 F, bonded to 1 H and 1 In", "height_over_those_Å": 0.95, "Bader_charge_e": -0.77, "Löwdin_charge_e": -0.48, "F–In": {"length_Å": 2.213, "range_Å": [2.18, 2.25], "ICOHP_eV": -2.97, "ICOBI": 0.27}, "F–H": {"length_Å": 1.135, "ICOHP_eV": -5.76, "ICOBI": 0.4}}, {"atoms": "1 F, bonded to 2 In, with at least one of those over 0.6 Å above it", "height_over_those_Å": -0.61, "Bader_charge_e": -0.8, "Löwdin_charge_e": -0.48, "F–In": {"length_Å": 2.099, "ICOHP_eV": -3.34, "ICOBI": 0.28}}, {"atoms": "17 H, bonded to 1 O", "height_over_those_Å": 0.36, "Bader_charge_e": 0.64, "Löwdin_charge_e": 0.42, "H–O": {"length_Å": 0.982, "range_Å": [0.96, 1.02], "ICOHP_eV": -9.09, "ICOBI": 0.74}}, {"atoms": "1 H, bonded to 2 F", "height_over_those_Å": 0.04, "Bader_charge_e": 0.73, "Löwdin_charge_e": 0.45, "H–F": {"length_Å": 1.135, "ICOHP_eV": -5.76, "ICOBI": 0.4}}], "lowest_and_highest_added_atom_over_the_starting_top_Å": [-1.71, 1.99], "mean_distance_to_the_nearest_like_added_atom_Å": {"H": 2.03, "F": 2.58}, "the_surface's_atoms": [{"atoms": "4 In, bonded to 1 F of the added atoms", "rise_Å": -0.01, "Bader_charge_e": [1.91, 2.01], "change_of_Löwdin_charge_e": 0.05, "back_bonds_an_atom": {"before": 5.2, "kept": 5.0, "broken": 0.2}, "kept_back_bonds": {"to": "O", "length_Å": [2.17, 2.164], "ICOHP_eV": [-3.65, -3.6], "ICOBI": [0.459, 0.416]}}, {"atoms": "6 In, bonded to 2 F of the added atoms", "rise_Å": 0.06, "Bader_charge_e": [1.91, 2.05], "change_of_Löwdin_charge_e": 0.07, "back_bonds_an_atom": {"before": 5.3, "kept": 4.7, "broken": 0.7}, "kept_back_bonds": {"to": "O", "length_Å": [2.178, 2.208], "ICOHP_eV": [-3.57, -3.26], "ICOBI": [0.446, 0.378]}}, {"atoms": "3 In, bonded to 3 F of the added atoms", "rise_Å": 0.16, "Bader_charge_e": [1.9, 2.07], "change_of_Löwdin_charge_e": 0.1, "back_bonds_an_atom": {"before": 5.0, "kept": 4.0, "broken": 1.0}, "kept_back_bonds": {"to": "O", "length_Å": [2.165, 2.186], "ICOHP_eV": [-3.71, -3.44], "ICOBI": [0.467, 0.393]}}, {"atoms": "1 In, bonded to 4 F of the added atoms", "rise_Å": -0.02, "Bader_charge_e": [1.91, 2.11], "change_of_Löwdin_charge_e": 0.13, "back_bonds_an_atom": {"before": 5.0, "kept": 3.0, "broken": 2.0}, "kept_back_bonds": {"to": "O", "length_Å": [2.191, 2.193], "ICOHP_eV": [-3.46, -3.42], "ICOBI": [0.428, 0.389]}}, {"atoms": "1 In, bonded to 5 F of the added atoms", "rise_Å": -0.06, "Bader_charge_e": [1.91, 2.13], "change_of_Löwdin_charge_e": 0.15, "back_bonds_an_atom": {"before": 5.0, "kept": 2.0, "broken": 3.0}, "kept_back_bonds": {"to": "O", "length_Å": [2.22, 2.135], "ICOHP_eV": [-3.01, -3.79], "ICOBI": [0.366, 0.432]}}, {"atoms": "5 O, bonded to 1 H of the added atoms", "rise_Å": 0.07, "Bader_charge_e": [-1.24, -1.26], "change_of_Löwdin_charge_e": 0.08, "back_bonds_an_atom": {"before": 3.0, "kept": 3.0}, "kept_back_bonds": {"to": "In", "length_Å": [2.133, 2.234], "ICOHP_eV": [-4.19, -2.92], "ICOBI": [0.538, 0.325]}}, {"atoms": "2 O, bonded to 2 H of the added atoms", "rise_Å": 1.35, "Bader_charge_e": [-1.24, -1.25], "change_of_Löwdin_charge_e": 0.13, "back_bonds_an_atom": {"before": 3.0, "kept": 1.0, "broken": 2.0}, "kept_back_bonds": {"to": "In", "length_Å": [2.124, 2.232], "ICOHP_eV": [-4.21, -3.12], "ICOBI": [0.532, 0.355]}}, {"atoms": "4 lifted O, bonded to 2 H of the added atoms", "rise_Å": 1.9, "Bader_charge_e": [-1.26, -1.24], "change_of_Löwdin_charge_e": 0.12, "back_bonds_an_atom": {"before": 3.0, "kept": 0.8, "broken": 2.2}, "kept_back_bonds": {"to": "In", "length_Å": [2.135, 2.183], "ICOHP_eV": [-4.21, -3.46], "ICOBI": [0.552, 0.396]}}], "broken_back_bonds_in_the_cell": 13, "held_by_hydrogen_bonds_alone": {"H₂O": 1}}, "levels_eV": {"about": "The edges are the highest filled and lowest empty levels on the mesh, from the vacuum over the top face. The whole slab's are often states of its untreated back, so the upper half's take only levels with a third or more of their weight above about the starting slab's middle, and can jump by 1 eV or more as a level crosses that share. They are a thin slab's, which may be surface states, and aren't the bulk's ionisation energy or electron affinity.", "edges": {"r²SCAN+rVV10": {"before": {"whole_slab": [-6.5, -5.09], "upper_half": [-6.5, -5.09]}, "after": {"whole_slab": [-7.01, -5.45], "upper_half": [-7.61, -4.09]}}, "HSE06": {"before": {"whole_slab": [-7.18, -4.8], "upper_half": [-7.18, -4.8]}, "after": {"whole_slab": [-7.8, -5.25], "upper_half": [-8.38, -3.85]}}}, "rise_of_the_vacuum_level_over_the_held_atoms'_potential": {"r²SCAN+rVV10": 0.52, "RPBE": 0.57, "rev-vdW-DF2": 0.48, "HSE06": 0.63}}, "other_structures": {"others_that_r²SCAN+rVV10_relaxed_to_within_0.01_to_0.2_eV_a_cell": 2, "some_with_other_sites_or_bonds (which needn't be the next lowest)": [{"r²SCAN+rVV10_energy_above_this_one_eV_a_cell": 0.2, "added_atoms": "17 H bonded to 1 O; 7 F bonded to 3 In; 6 F bonded to 1 In; 3 F bonded to 2 In; 2 F bonded to 1 H and 1 In; 1 H bonded to 2 F. Broken bonds of the surface's own: 13."}, {"r²SCAN+rVV10_energy_above_this_one_eV_a_cell": 3.08, "added_atoms": "12 H bonded to 1 O; 7 F bonded to 1 In; 5 H bonded to 1 F; 4 F bonded to 1 H and 1 In; 4 F bonded to 3 In; 3 F bonded to 1 H; 1 H bonded to 2 F. Broken bonds of the surface's own: 0."}]}, "structure": {"about": "Relaxed in r²SCAN+rVV10, in Cartesian Å, and without its 44 deepest atoms.", "cell": [[14.324, 0.0, 0.0], [-7.162, 12.405, 0.0], [0.0, 0.0, 27.0]], "added": ["H 6.77 0.85 11.94", "H 7.59 2.13 11.92", "H 5.60 2.67 11.65", "H 10.05 0.92 11.43", "H 4.01 2.98 11.37", "H -3.69 7.53 11.22", "H 9.49 6.45 11.22", "H 6.17 8.90 11.16", "H 2.06 12.06 11.14", "F 2.48 2.63 11.12", "H 1.10 9.31 11.10", "H 4.69 8.26 11.07", "H 2.40 8.32 11.06", "F 7.89 6.46 11.02", "F 3.33 7.03 11.01", "F 9.06 2.44 11.00", "H -0.09 1.95 10.94", "H 5.56 11.33 10.93", "H -5.23 11.60 10.92", "F 7.76 9.37 10.89", "F 0.59 11.86 10.87", "F -0.42 6.78 10.80", "H -0.64 7.90 10.80", "F -0.78 9.02 10.71", "H 5.31 5.63 10.58", "H -1.93 4.90 10.52", "F 11.75 1.92 10.28", "F -3.59 8.98 10.24", "F 1.52 5.05 10.06", "F 7.19 4.10 9.53", "F 6.72 1.81 9.25", "F 9.39 4.89 9.22", "F 3.97 1.70 9.20", "F 3.91 8.20 8.82", "F 6.64 8.10 8.80", "F 10.76 2.89 8.24"], "others": ["O 6.74 1.77 12.24", "O 4.94 3.31 11.21", "O 3.01 12.38 11.18", "O 10.48 6.57 11.09", "O 5.22 9.07 10.94", "O 2.02 9.20 10.78", "O 5.61 11.58 10.00", "O 0.05 1.94 9.98", "O -5.33 11.60 9.97", "O 5.29 5.66 9.61", "O -1.92 4.87 9.56", "O -1.96 11.53 9.37", "In 1.83 2.96 9.21", "In 8.83 9.39 9.18", "In 10.99 0.24 9.16", "In 3.25 6.14 9.10", "In 5.22 3.40 9.08", "In 7.44 6.19 9.07", "In 8.80 2.79 9.03", "In -3.47 6.36 8.93", "In -0.03 12.18 8.92", "In 0.11 0.05 8.88", "In -1.89 9.54 8.82", "In -0.14 6.01 8.79", "In 5.37 9.73 8.75", "In -1.52 2.93 8.65", "In 2.02 9.22 8.60", "In -3.72 12.19 8.58", "O -1.79 7.48 8.43", "O 9.08 0.75 8.39", "O 1.55 7.15 8.39", "O 9.11 7.45 8.36", "O 3.32 4.13 8.33", "O 0.25 10.19 8.33", "O 3.56 10.75 8.21", "O 0.28 3.92 8.08", "O 7.25 10.52 7.99", "O -3.98 10.14 7.96", "O 1.72 1.07 7.94", "O 12.69 0.90 7.90", "O 7.09 5.99 7.02", "O 5.53 3.16 7.02", "O 8.66 3.20 6.97", "O 10.85 5.86 6.80", "O 3.80 6.40 6.80", "O 6.83 0.08 6.75", "O 5.20 9.13 6.56", "O -0.25 6.22 6.54", "O -1.65 9.49 6.52", "O -3.26 12.37 6.47", "O -1.86 3.39 6.45", "O 1.95 9.07 6.44", "In 8.97 6.95 6.20", "In 8.68 1.14 6.20", "In 3.81 4.31 6.19", "In -1.99 7.39 6.14", "In 1.78 6.95 6.13", "In 0.23 10.43 6.12", "In 3.57 10.39 5.96", "In 0.05 4.16 5.95", "In -3.57 10.27 5.92", "In 7.12 4.14 5.90", "In 10.50 3.97 5.86", "In 5.56 7.14 5.84", "In 6.90 10.21 5.84", "In 2.06 0.87 5.80", "In 12.56 1.37 5.77", "In 5.38 1.31 5.77", "O 5.31 11.69 5.48", "O -5.61 11.17 5.48", "O 0.32 1.96 5.47", "O 1.96 11.66 5.37", "O 1.96 4.87 5.35", "O -3.92 8.23 5.34", "O 7.46 8.17 5.26", "O 10.49 1.84 5.26"]}, "run_times": ["r²SCAN+rVV10 relaxation of the starting surface in our DFT code, with other functionals' single points (120 atoms): 1,735 s on 16 vCPUs (Intel Xeon).", "r²SCAN+rVV10 relaxations of a gas in our DFT code, with other functionals' single points, 3 runs (2 to 4 atoms): 164 to 1,851 s each on 8 vCPUs (AMD EPYC, Intel Xeon).", "relaxations with the treatment undone, on the learned potential PET-MAD-S (1.6): 45 s on 16 vCPUs (AMD EPYC).", "HSE06 single points in our DFT code, from r²SCAN+rVV10's states (120 atoms): 53 s on one H200.", "basin hopping on the learned potentials PET-MAD-XS and PET-MAD-S (1.6), 2 runs (156 atoms): 5,618 to 9,481 s each on 16 vCPUs (AMD EPYC, Intel Xeon).", "random changes to structures, with no calculation, 2 runs: 8 to 10 s each on 4 vCPUs (Intel Xeon).", "relaxations with a learned potential, and not DFT, 4 runs (156 atoms): 2 to 29 s each on one shared H100.", "r²SCAN+rVV10 relaxations of a coverage's candidates in our DFT code, with other functionals' single points (156 atoms): 9,050 s on 16 vCPUs (AMD EPYC).", "basin hopping on the learned potentials PET-MAD-XS and PET-MAD-S (1.6) (156 atoms): 7,665 s on 32 vCPUs (Intel Xeon).", "r²SCAN+rVV10 relaxations of the surfaces that products leave behind, in our DFT code, with other functionals' single points (152 atoms): 2,323 s on 16 vCPUs (AMD EPYC).", "HSE06 single points in our DFT code, from r²SCAN+rVV10's states (156 atoms): 8,958 s on 32 vCPUs (AMD EPYC 9755)."]}